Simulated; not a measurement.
{"material": "CuAl on AlN(000-1)", "family": "contacts to nitride semiconductors", "design": {"semiconductor": "AlN", "face": "(000-1)", "contact": "CuAl"}, "name": "CuAl on AlN(000-1)", "semiconductor": "AlN", "semiconductor_face": "(000-1)", "contact": "CuAl", "contact_structure": "relaxed from COD 9017528", "contact_space_group": "C2/m", "spin": "none, so any magnetic order is left out", "terminating_element": null, "segregated_element": null, "method": "Periodic cells of alternating semiconductor and contact, each with two interfaces and its own orientation of the contact, which takes the strain. The learned potential PET-MAD chose each cell's endings and arrangement. Our DFT code then relaxed all but the semiconductor's middle in r²SCAN (PAW, 480 eV). A barrier joins r²SCAN's Fermi level to the bulk's HSE06 band edges through the electrostatic potential in that middle, with spin–orbit coupling in the valence edge. It is the named face's, and the interface energy is the mean of that face's and the opposite one's. The interface energy is against the bulk semiconductor and the strained contact, whose strain energy is the learned potential's, at the chemical potentials given, which are in the middle of any range that is left free, and against the pure element for any added atoms. That with no reservoir has each cell at the potentials that favour it least, of those that the two crystals allow. A relaxation has settled once its forces are under 0.12 eV/Å and the next step promises under 0.03 eV, or once they are under 0.35 eV/Å and two steps have gained under 0.03 eV.", "check_against_measurements": {"summary": "This method failed its comparison with measurements on such contacts. Against published electron barriers of 13 contacts on GaN and AlN, it was 1.16 eV off (root mean square), though studies of n-type and p-type layers differ by more than that among themselves. Within one study, the difference between two contacts was 1.00 eV off, which is worse than the 0.42 eV of predicting none. AlGaN₂, BN, most compounds and interface energies are unchecked. That comparison came before the search was made to favour stoichiometric faces, and a rerun of most of its cases was still worse than predicting none. The calculated gaps of GaN and AlN are 3.15 and 5.61 eV, against a measured 3.43 (Liu et al., MRS Proceedings) and 6.02 (Physical Review B 82, 075208, 2010). So these values are this method's, and aren't known to be a real contact's.", "properties": {}}, "notes": ["with one cell, the barrier is that of the arrangement found, and another search could give a different one", "on this polar face the barrier is rough, as the potential's slope in the semiconductor's middle is followed in a straight line to the face", "every interface is clean and at 0 K; the search lets the outer 3 to 4 Å of each crystal mix, which for a reactive metal can take up most or all of the contact, as that may be only 11 Å thick", "the search is short and can miss the lowest arrangement, and the barriers have no image lowering or band bending", "the k-mesh is shifted to leave out the zone's centre, so states at a band's very edge aren't sampled; a negative barrier means that the Fermi level lies in the band, and its size is rough", "VASP supplied the band edges' small steps from the k-mesh to the true extrema, and the spin–orbit shift", "in choosing the cells, any more or less N than a stoichiometric face has was priced at whichever end of the semiconductor's range of chemical potentials favours it least", "the search could add or remove outer atoms, so the element that meets the contact needn't be the one that usually ends this face"], "electron_barrier_eV": 2.34, "hole_barrier_eV": 3.27, "hse06_band_gap_eV": 5.61, "interface_energy_J_per_m2": 1.96, "interface_energy_with_no_reservoir_J_per_m2": 1.96, "values_are": "means over the cells", "cells_without_a_result": 0, "barrier_standard_error_eV": 0.27, "barrier_standard_error_is": "from the 0.27 eV by which such a contact's cells usually scatter", "chemical_potentials_against_the_elements_eV": {"Al": -0.24, "N": -3.02, "Cu": -0.24}, "cells": [{"contact_face": "(100)", "contact_strains_percent": [3.9, 1.1], "area_angstrom2": 58.5, "formula": "Al97Cu34N63", "electron_barrier_eV": 2.34, "hole_barrier_eV": 3.27, "interface_energy_J_per_m2": 1.96, "rough_electron_barrier_at_the_opposite_face_eV": 2.63, "k_mesh": [4, 4, 1], "largest_force_eV_per_angstrom": 0.028, "relaxation_settled": true, "thickest_mixed_layer_angstrom": 0.0, "contact_atoms": 68, "contact_atoms_over_3.6_angstrom_from_the_semiconductors": 48, "structure_from_the_learned_potential": {"lattice_angstrom": [[6.212, 5.38, 0.0], [-7.765, 2.69, 0.0], [1.463, 2.14, 39.305]], "species": ["Al", "Cu", "Al", "Cu", "Al", "Al", "Cu", "Cu", "Cu", "Cu", "Al", "Al", "Cu", "Al", "Al", "Cu", "Cu", "Cu", "Al", "Al", "Al", "Al", "Al", "Al", "Al", "N", "N", "N", "N", "N", "N", "N", "Al", "Al", "Al", "Al", "Al", "Al", "Al", "N", "N", "N", "N", "N", "N", "N", "Al", "Al", "Al", "Al", "Al", "Al", "Al", "N", "N", "N", "N", "N", "N", "N", "Al", "Al", "Al", "Al", "Al", "Al", "Al", "N", "N", "N", "N", "N", "N", "N", "Al", "Al", "Al", "Al", "Al", "Al", "Al", "N", "N", "N", "N", "N", "N", "N", "Al", "Al", "Al", "Al", "Al", "Al", "Al", "N", "N", "N", "N", "N", "N", "N", "Al", "Al", "Al", "Al", "Al", "Al", "Al", "N", "N", "N", "N", "N", "N", "N", "Al", "Al", "Al", "Al", "Al", "Al", "Al", "N", "N", "N", "N", "N", "N", "N", "Al", "Al", "Al", "Al", "Al", "Al", "Al", "N", "N", "N", "N", "N", "N", "N", "Al", "Al", "Al", "Al", "Cu", "Cu", "Al", "Cu", "Al", "Cu", "Cu", "Al", "Cu", "Al", "Al", "Al", "Cu", "Cu", "Cu", "Cu", "Al", "Al", "Al", "Al", "Cu", "Cu", "Al", "Al", "Cu", "Cu", "Cu", "Cu", "Al", "Al", "Al", "Al", "Cu", "Cu", "Cu", "Cu", "Al", "Al", "Al", "Al", "Cu", "Cu", "Al", "Al", "Cu", "Cu"], "cartesian_positions_angstrom": [[0.769, 0.564, -15.181], [4.545, 5.17, -15.287], [-3.108, 1.898, -15.098], [0.654, 6.507, -15.274], [-4.062, 5.406, -14.92], [-0.205, 4.129, -14.85], [-1.695, 6.094, -13.872], [2.268, 4.778, -13.85], [-4.803, 3.264, -13.722], [-0.939, 2.011, -13.702], [1.437, 2.491, -13.146], [-2.484, 3.889, -12.907], [-7.092, 2.908, -12.709], [4.57, 5.151, -12.725], [0.617, 6.389, -12.721], [-3.232, 1.598, -12.547], [-4.086, 5.615, -12.51], [-0.143, 4.132, -12.364], [-4.623, 2.649, -10.341], [-1.534, 8.05, -10.264], [-1.578, 2.684, -10.295], [1.573, 2.696, -10.29], [3.106, 5.431, -10.278], [-3.13, 5.4, -10.222], [-0.015, 5.363, -10.17], [-6.167, 3.578, -9.727], [-1.527, 0.908, -9.668], [-3.115, 3.587, -9.672], [-1.57, 6.269, -9.657], [-0.009, 3.543, -9.668], [1.544, 6.272, -9.631], [3.08, 3.633, -9.658], [-6.196, 3.584, -7.769], [-1.546, 0.902, -7.743], [-3.113, 3.583, -7.742], [-1.56, 6.277, -7.732], [1.558, 6.28, -7.721], [-0.006, 3.568, -7.729], [3.095, 3.6, -7.734], [0.012, 0.004, -7.19], [-0.003, 5.37, -7.186], [-3.116, 5.38, -7.184], [1.552, 2.681, -7.185], [-4.66, 2.692, -7.171], [-1.561, 2.689, -7.172], [3.114, 5.386, -7.168], [-4.661, 2.692, -5.258], [-3.108, 5.379, -5.263], [-1.555, 2.689, -5.258], [0.0, 5.376, -5.263], [0.004, 0.003, -5.267], [1.554, 2.686, -5.263], [3.11, 5.38, -5.256], [-6.213, 3.586, -4.685], [3.104, 3.584, -4.689], [-3.108, 3.587, -4.686], [-1.553, 6.276, -4.694], [-1.55, 0.895, -4.687], [0.0, 3.584, -4.69], [1.552, 6.275, -4.69], [-6.212, 3.586, -2.781], [3.106, 3.586, -2.781], [-3.106, 3.586, -2.781], [-1.553, 6.276, -2.781], [-1.553, 0.897, -2.781], [0.0, 3.586, -2.781], [1.553, 6.276, -2.781], [-4.659, 2.69, -2.193], [-3.106, 5.38, -2.193], [-1.553, 2.69, -2.193], [0.0, 5.38, -2.193], [0.0, 0.0, -2.193], [1.553, 2.69, -2.193], [3.106, 5.38, -2.193], [-4.659, 2.69, -0.294], [-3.106, 5.38, -0.294], [-1.553, 2.69, -0.294], [0.0, 5.38, -0.294], [0.0, 0.0, -0.294], [1.553, 2.69, -0.294], [3.106, 5.38, -0.294], [-6.212, 3.586, 0.294], [3.106, 3.586, 0.294], [-3.106, 3.586, 0.294], [-1.553, 6.276, 0.294], [-1.553, 0.897, 0.294], [0.0, 3.586, 0.294], [1.553, 6.276, 0.294], [-6.212, 3.586, 2.193], [3.106, 3.586, 2.193], [-3.106, 3.586, 2.193], [-1.553, 6.276, 2.193], [-1.553, 0.897, 2.193], [0.0, 3.586, 2.193], [1.553, 6.276, 2.193], [-4.659, 2.69, 2.781], [-3.106, 5.38, 2.781], [-1.553, 2.69, 2.781], [0.0, 5.38, 2.781], [0.0, 0.0, 2.781], [1.553, 2.69, 2.781], [3.106, 5.38, 2.781], [-4.661, 2.686, 4.675], [-3.104, 5.38, 4.671], [-1.556, 2.691, 4.674], [0.006, 5.38, 4.677], [0.002, -0.005, 4.673], [1.557, 2.69, 4.674], [3.106, 5.386, 4.675], [-6.212, 3.584, 5.275], [3.112, 3.594, 5.276], [-3.115, 3.589, 5.283], [-1.551, 6.269, 5.284], [-1.549, 0.896, 5.276], [-0.002, 3.584, 5.27], [1.555, 6.277, 5.301], [-0.004, 3.581, 7.149], [-6.213, 3.584, 7.158], [-1.544, 0.892, 7.159], [3.123, 3.613, 7.159], [-1.542, 6.25, 7.172], [-3.138, 3.596, 7.17], [1.556, 6.282, 7.205], [1.571, 2.702, 7.733], [-1.578, 2.693, 7.752], [-1.544, 8.044, 7.769], [0.009, 5.347, 7.792], [3.131, 5.401, 7.805], [-3.113, 5.387, 7.805], [-4.684, 2.706, 7.817], [1.61, 2.735, 9.585], [-1.618, 2.71, 9.606], [-1.513, 7.986, 9.64], [0.06, 5.287, 9.687], [-3.122, 5.412, 9.695], [3.153, 5.475, 9.704], [-4.758, 2.704, 9.728], [1.548, 6.288, 10.238], [-3.167, 3.6, 10.278], [-0.012, 3.445, 10.27], [-1.503, 6.182, 10.287], [3.094, 3.669, 10.294], [-6.307, 3.683, 10.324], [-1.413, 0.935, 10.324], [0.025, 1.887, 11.452], [-3.279, 3.658, 12.126], [2.87, 4.061, 12.16], [-1.183, 5.858, 12.166], [1.368, 6.237, 12.241], [5.186, 5.209, 12.502], [-6.321, 2.752, 13.1], [0.555, 4.079, 13.221], [-2.66, 1.345, 13.287], [-3.228, 5.612, 13.456], [-0.211, 1.782, 14.045], [2.216, 2.567, 14.406], [-4.17, 3.114, 14.367], [-1.668, 3.894, 14.421], [1.219, 6.13, 14.735], [5.16, 4.908, 14.943], [-2.532, 1.558, 15.673], [-6.404, 2.887, 15.603], [0.507, 3.96, 15.743], [-3.362, 5.335, 15.811], [-0.902, 6.096, 16.611], [2.908, 4.771, 16.621], [-0.308, 1.622, 16.914], [-4.206, 2.963, 16.986], [-1.75, 3.738, 17.079], [2.126, 2.389, 17.066], [0.562, 4.141, 18.133], [-3.315, 5.513, 18.146], [-2.537, 1.473, 18.143], [-6.428, 2.818, 18.128], [2.88, 4.576, 19.211], [-0.995, 5.921, 19.2], [1.443, 6.695, 19.287], [5.329, 5.357, 19.291], [2.061, 2.2, 19.65], [-1.821, 3.552, 19.657], [0.612, 4.29, 20.508], [-3.272, 5.632, 20.508], [-2.57, 1.389, 20.627], [-6.453, 2.728, 20.623], [-4.024, 3.473, 21.471], [-0.139, 2.139, 21.476], [2.81, 4.351, 21.841], [-1.075, 5.694, 21.83], [1.372, 6.484, 21.914], [5.25, 5.138, 21.893], [-2.527, 1.513, 23.023], [-6.413, 2.854, 23.012], [0.572, 4.217, 23.004], [-3.295, 5.51, 22.985]]}, "structure_relaxed_in_r2scan": {"lattice_angstrom": [[6.212, 5.38, 0.0], [-7.765, 2.69, 0.0], [1.514, 2.14, 39.365]], "species": ["Al", "Cu", "Al", "Cu", "Al", "Al", "Cu", "Cu", "Cu", "Cu", "Al", "Al", "Cu", "Al", "Al", "Cu", "Cu", "Cu", "Al", "Al", "Al", "Al", "Al", "Al", "Al", "N", "N", "N", "N", "N", "N", "N", "Al", "Al", "Al", "Al", "Al", "Al", "Al", "N", "N", "N", "N", "N", "N", "N", "Al", "Al", "Al", "Al", "Al", "Al", "Al", "N", "N", "N", "N", "N", "N", "N", "Al", "Al", "Al", "Al", "Al", "Al", "Al", "N", "N", "N", "N", "N", "N", "N", "Al", "Al", "Al", "Al", "Al", "Al", "Al", "N", "N", "N", "N", "N", "N", "N", "Al", "Al", "Al", "Al", "Al", "Al", "Al", "N", "N", "N", "N", "N", "N", "N", "Al", "Al", "Al", "Al", "Al", "Al", "Al", "N", "N", "N", "N", "N", "N", "N", "Al", "Al", "Al", "Al", "Al", "Al", "Al", "N", "N", "N", "N", "N", "N", "N", "Al", "Al", "Al", "Al", "Al", "Al", "Al", "N", "N", "N", "N", "N", "N", "N", "Al", "Al", "Al", "Al", "Cu", "Cu", "Al", "Cu", "Al", "Cu", "Cu", "Al", "Cu", "Al", "Al", "Al", "Cu", "Cu", "Cu", "Cu", "Al", "Al", "Al", "Al", "Cu", "Cu", "Al", "Al", "Cu", "Cu", "Cu", "Cu", "Al", "Al", "Al", "Al", "Cu", "Cu", "Cu", "Cu", "Al", "Al", "Al", "Al", "Cu", "Cu", "Al", "Al", "Cu", "Cu"], "cartesian_positions_angstrom": [[0.753, 0.572, -15.208], [4.536, 5.186, -15.284], [-3.133, 1.896, -15.103], [0.635, 6.534, -15.264], [-4.091, 5.418, -14.941], [-0.212, 4.118, -14.888], [-1.716, 6.087, -13.939], [2.23, 4.768, -13.882], [-4.821, 3.265, -13.748], [-0.962, 1.991, -13.746], [1.416, 2.479, -13.124], [-2.488, 3.872, -12.938], [-7.142, 2.89, -12.757], [4.516, 5.114, -12.732], [0.59, 6.389, -12.738], [-3.249, 1.594, -12.526], [-4.094, 5.571, -12.53], [-0.152, 4.146, -12.427], [-4.621, 2.642, -10.319], [-1.529, 8.054, -10.311], [-1.586, 2.697, -10.304], [1.578, 2.697, -10.318], [3.124, 5.434, -10.281], [-3.133, 5.397, -10.278], [-0.012, 5.357, -10.227], [-6.166, 3.579, -9.717], [-1.514, 0.916, -9.666], [-3.119, 3.594, -9.658], [-1.566, 6.268, -9.67], [-0.006, 3.543, -9.664], [1.546, 6.259, -9.63], [3.083, 3.637, -9.654], [-6.198, 3.585, -7.792], [-1.54, 0.903, -7.763], [-3.109, 3.588, -7.757], [-1.558, 6.276, -7.768], [1.555, 6.274, -7.74], [-0.002, 3.571, -7.757], [3.099, 3.6, -7.758], [0.014, 0.002, -7.182], [-0.005, 5.371, -7.175], [-3.112, 5.384, -7.174], [1.555, 2.683, -7.174], [-4.659, 2.691, -7.168], [-1.557, 2.691, -7.164], [3.116, 5.388, -7.162], [-4.66, 2.692, -5.27], [-3.107, 5.381, -5.273], [-1.554, 2.69, -5.268], [-0.002, 5.377, -5.272], [0.006, 0.002, -5.277], [1.554, 2.686, -5.273], [3.11, 5.382, -5.266], [-6.211, 3.587, -4.677], [3.105, 3.587, -4.68], [-3.106, 3.588, -4.679], [-1.553, 6.277, -4.683], [-1.548, 0.896, -4.679], [0.002, 3.585, -4.68], [1.552, 6.276, -4.682], [-6.212, 3.586, -2.781], [3.106, 3.586, -2.781], [-3.106, 3.586, -2.781], [-1.553, 6.276, -2.781], [-1.553, 0.897, -2.781], [0.0, 3.586, -2.781], [1.553, 6.276, -2.781], [-4.659, 2.69, -2.193], [-3.106, 5.38, -2.193], [-1.553, 2.69, -2.193], [0.0, 5.38, -2.193], [0.0, 0.0, -2.193], [1.553, 2.69, -2.193], [3.106, 5.38, -2.193], [-4.659, 2.69, -0.294], [-3.106, 5.38, -0.294], [-1.553, 2.69, -0.294], [0.0, 5.38, -0.294], [0.0, 0.0, -0.294], [1.553, 2.69, -0.294], [3.106, 5.38, -0.294], [-6.212, 3.586, 0.294], [3.106, 3.586, 0.294], [-3.106, 3.586, 0.294], [-1.553, 6.276, 0.294], [-1.553, 0.897, 0.294], [0.0, 3.586, 0.294], [1.553, 6.276, 0.294], [-6.212, 3.586, 2.193], [3.106, 3.586, 2.193], [-3.106, 3.586, 2.193], [-1.553, 6.276, 2.193], [-1.553, 0.897, 2.193], [0.0, 3.586, 2.193], [1.553, 6.276, 2.193], [-4.659, 2.69, 2.781], [-3.106, 5.38, 2.781], [-1.553, 2.69, 2.781], [0.0, 5.38, 2.781], [0.0, 0.0, 2.781], [1.553, 2.69, 2.781], [3.106, 5.38, 2.781], [-4.664, 2.688, 4.68], [-3.107, 5.382, 4.676], [-1.559, 2.692, 4.681], [0.004, 5.381, 4.682], [-0.002, -0.005, 4.68], [1.555, 2.691, 4.68], [3.104, 5.387, 4.681], [-6.216, 3.586, 5.265], [3.11, 3.596, 5.267], [-3.118, 3.592, 5.271], [-1.553, 6.268, 5.275], [-1.551, 0.898, 5.268], [-0.002, 3.585, 5.259], [1.553, 6.28, 5.291], [-0.006, 3.583, 7.151], [-6.216, 3.586, 7.16], [-1.547, 0.894, 7.166], [3.121, 3.616, 7.164], [-1.546, 6.249, 7.176], [-3.145, 3.602, 7.169], [1.552, 6.283, 7.209], [1.568, 2.704, 7.713], [-1.584, 2.702, 7.716], [-1.545, 8.044, 7.746], [0.006, 5.349, 7.771], [3.125, 5.402, 7.783], [-3.117, 5.39, 7.794], [-4.688, 2.707, 7.794], [1.6, 2.738, 9.582], [-1.626, 2.711, 9.583], [-1.523, 7.99, 9.638], [0.052, 5.284, 9.687], [-3.125, 5.415, 9.711], [3.152, 5.481, 9.704], [-4.769, 2.704, 9.722], [1.54, 6.289, 10.197], [-3.176, 3.594, 10.254], [-0.024, 3.442, 10.23], [-1.5, 6.185, 10.262], [3.088, 3.678, 10.272], [-6.315, 3.686, 10.289], [-1.424, 0.95, 10.251], [-0.005, 1.878, 11.449], [-3.317, 3.654, 12.113], [2.89, 4.026, 12.157], [-1.188, 5.866, 12.16], [1.391, 6.237, 12.219], [5.223, 5.177, 12.632], [-6.308, 2.731, 13.171], [0.587, 4.113, 13.255], [-2.653, 1.34, 13.308], [-3.225, 5.586, 13.459], [-0.205, 1.804, 14.029], [2.214, 2.581, 14.456], [-4.132, 3.167, 14.406], [-1.643, 3.902, 14.454], [1.266, 6.137, 14.764], [5.181, 4.887, 15.033], [-2.518, 1.532, 15.697], [-6.383, 2.869, 15.631], [0.511, 3.96, 15.762], [-3.345, 5.339, 15.827], [-0.872, 6.066, 16.647], [2.903, 4.741, 16.654], [-0.295, 1.615, 16.94], [-4.19, 2.945, 17.007], [-1.744, 3.7, 17.106], [2.126, 2.34, 17.082], [0.565, 4.112, 18.156], [-3.315, 5.489, 18.173], [-2.52, 1.462, 18.168], [-6.414, 2.811, 18.153], [2.9, 4.593, 19.24], [-0.978, 5.937, 19.212], [1.443, 6.669, 19.297], [5.346, 5.353, 19.321], [2.073, 2.204, 19.679], [-1.799, 3.555, 19.683], [0.626, 4.26, 20.534], [-3.266, 5.602, 20.536], [-2.559, 1.389, 20.659], [-6.436, 2.724, 20.654], [-4.003, 3.448, 21.515], [-0.132, 2.118, 21.512], [2.82, 4.333, 21.846], [-1.069, 5.676, 21.826], [1.375, 6.436, 21.925], [5.25, 5.093, 21.92], [-2.518, 1.488, 23.054], [-6.389, 2.833, 23.032], [0.583, 4.21, 23.027], [-3.274, 5.505, 23.01]]}}], "run_times": ["structure search with the learned potential PET-MAD (194 atoms): 905 s on 16 vCPUs (AMD EPYC).", "r²SCAN relaxation in our DFT code (194 atoms): 239 s on 16 vCPUs (Intel Xeon).", "r²SCAN single point in our DFT code (194 atoms): 1,210 s on 16 vCPUs (Intel Xeon)."]}